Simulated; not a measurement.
{"property": "formation energy and charge levels of a defect in a 2D semiconductor or insulator", "host": "monolayer WSe₂ (2H)", "formula": "WSe2", "defect": "Nb on a site of W beside P on a site of Se", "symbol": "Nb_W–P_Se", "series": ["Atoms on a site of W, beside P on a site of Se, in monolayer WSe₂, with what is put in changing", "Monolayers with Nb on the site of a cation beside P on the site of an anion, with the host changing"], "method": "Plane-wave PAW DFT in our DFT code, on a free-standing monolayer that repeats only in its plane, with no symmetry and no vibrations. r²SCAN+rVV10 made 64 rough relaxations in a cell of 48 sites at one k-point, from different sites, remade bonds, random moves and net spins, and from the lowest neutral shapes among 120 relaxations in the learned potential PET-MAD and in another. r²SCAN+rVV10 relaxed the lowest few at each charge in the main cell of 108 sites at Γ, and HSE06, which has no dispersion here, relaxed the lowest few of those, and each charge's shape at the next. r²SCAN+rVV10 also tried HSE06's lowest. rev-vdW-DF2 relaxed only r²SCAN+rVV10's lowest, or failing that HSE06's. Each of these three functionals has its own lattice, which is held. Forces were brought under 0.025 eV/Å. The charges from −2 to +2 were tried. The screened hybrid is a single point on HSE06's structure. It is r²SCAN with a share of exact exchange that follows the sheet's calculated screening, from 6% at short range to 100% at long range. Spin–orbit coupling is only in the values that name it, which are single points with any moment along the normal. Each listed charge's lowest state in the main cell was tested by our DFT code's search for lower electronic states. A charged cell is corrected to a lone defect by our own form of the dielectric-slab correction (after Komsa and others, Phys. Rev. X 4, 031044), with r²SCAN+rVV10's static polarisabilities and the far atoms' potentials. The large cell has 243 sites.", "lab_check_and_known_error": "This kind missed its lab check for levels, sites and ionisation energies, and passed it for the type of doping. The levels were measured by tunnelling in Mo and W dichalcogenides on substrates, while these sheets are free, and are themselves uncertain by 0.1 to 0.35 eV. With spin–orbit shifts added, HSE06's one-electron levels missed 21 measured depths by 0.30 eV on average (14% of the gap, against a mark of 10%), mostly by being shallower, and ordered 87% of clearly different pairs rightly. Its charge transition levels missed 12 by 0.29 eV (15%), the screened hybrid's by 0.27 (14%), and both ordered only 55% rightly. HSE06 had the measured type of doping in 24 of 26 cases, and the site, shape or spin in 10 of 14, some of them measured on thicker crystals, and two hosts' ionisation energies missed by 3% on average. Before doubtful measurements were set aside those were 25 of 29, 10 of 15 and, for three hosts, 6%. No formation energy was checked against a measurement. In r²SCAN+rVV10, and mostly in Mo and W dichalcogenides, a cell about twice as large moved formation energies and levels by 0.02 eV on average (under 1% of the mean energy or gap), though a shallow carrier's can move by 0.2. In that functional VASP repeated 49 formation energies to 0.02 eV on average (0.7% of their mean size), and 99 levels to under 0.01 eV (0.3% of the gap). In 59 cases from across this kind, a search with three times the starts found an HSE06 state that was over 0.1 eV lower (4% of a typical gap) at 10 of 195 charges, by up to 0.85 eV, though at none in a Mo or W dichalcogenide.", "definitions": "A defect counts as named while its guests stay near their sites and no other atom leaves its own by most of a bond. Other defects of the same atoms, such as swaps, weren't searched in full. Charge transition levels are thermodynamic, between the lowest shapes and spins found at each charge, and include the weakly screened energy of charging a sheet in vacuum. Of the band gaps, only the screened hybrid's and G₀W₀'s have that energy too, so a level just beyond another method's edge (a negative depth) can be inside a free sheet's gap. The screened hybrid's depths can be a few tenths of an eV too large, as its gap is mostly wider than G₀W₀'s and lacks spin–orbit coupling. A substrate or a dielectric would narrow the gap, and make donors and acceptors shallower. A carrier spreads over the cell if its mean weight on the outer half of the atoms is over 60% of that on all. A charge that is only such a carrier isn't counted, and a method that doesn't hold a charge has no value for its levels. A defect that is positive at mid-gap acts as a donor, and one that is negative as an acceptor, while a neutral one may still be a deep trap. There two charges are given where a level lies within 0.1 eV, and a neutral defect's spread carrier counts as given up. The screening length is 2π times the in-plane polarisability. One-electron levels are Kohn–Sham eigenvalues above that method's valence band, aligned by the far atoms with no charge correction. They're among the ten bands on either side of the last filled one, less those that spread over the cell. Without spin or spin–orbit coupling each holds two electrons. HSE06's solid reservoirs have r²SCAN+rVV10's cells, which are scaled to its own minimum unless they hold layers, chains or molecules. In a limit that is rich in one of the host's elements, the monolayer sets the other's, and no further compound is considered. A method in which the monolayer is unstable against its elements has no such limits. Heights count from the bent sheet, and nearest atoms are in Å from the defect's middle, with z along the normal. Moments are Hirshfeld's. A small v is a vacancy.", "notes": ["Nb_W–P_Se(0) has another spin within 0.05 eV in HSE06, so its spin is undecided.", "At the charge +2, HSE06 didn't hold a further hole at the defect.", "At the charge +1, HSE06 didn't hold a further hole at the defect."], "host_values": {"lattice_constants_Å": {"HSE06": [3.287], "r²SCAN+rVV10": [3.299], "rev-vdW-DF2": [3.304]}, "bonds_in_HSE06_Å": {"W–Se": [2.52]}, "band_gap_eV": {"HSE06": 2.08, "screened hybrid": 2.58, "r²SCAN+rVV10": 1.7, "rev-vdW-DF2": 1.6, "r²SCAN+rVV10 with spin–orbit coupling": 1.41, "G₀W₀ from r²SCAN, on HSE06's structure": 2.35}, "valence_band_from_the_vacuum_eV": {"HSE06": -5.47, "screened hybrid": -5.77, "r²SCAN+rVV10": -5.34, "rev-vdW-DF2": -5.31, "r²SCAN+rVV10 with spin–orbit coupling": -5.09}, "static_screening_length_in_r²SCAN+rVV10_Å": 44.1, "formation_energy_eV_per_formula_unit": {"HSE06": -1.94, "r²SCAN+rVV10": -1.62, "rev-vdW-DF2": -1.48}}, "formation_energy_when_neutral_eV": {"caution": "Some of these results are doubtful; see the notes after them.", "from bcc Nb, black P, bcc W and solid Se (P3_121)": {"HSE06": 0.74, "r²SCAN+rVV10": 0.59, "rev-vdW-DF2": 0.65, "r²SCAN+rVV10 in the large cell": 0.64}, "on the two limits": "They are lower bounds, since a guest's own compounds with the host's elements may form first, which can raise them by several eV.", "W-rich, with Nb from bcc Nb and P from black P": {"HSE06": -0.23, "r²SCAN+rVV10": -0.22, "rev-vdW-DF2": -0.09}, "Se-rich, with Nb from bcc Nb and P from black P": {"HSE06": -1.2, "r²SCAN+rVV10": -1.03, "rev-vdW-DF2": -0.83}, "notes_on_the_results": {"caution": ["The defect overlaps its images, so this value depends on the cell's size. In r²SCAN+rVV10 it moves by +0.12 eV from Γ to the zone's boundary."]}}, "energy_to_part_it_into_its_two_neutral_defects_eV": {"HSE06": -0.05, "r²SCAN+rVV10": -0.05, "rev-vdW-DF2": -0.05}, "charge_with_the_Fermi_level_at_mid_gap": {"HSE06": "-1", "screened hybrid": "-1", "r²SCAN+rVV10": "-1", "rev-vdW-DF2": "-1"}, "charges_stable_within_the_gap": {"HSE06": [0, -1, -2], "screened hybrid": [0, -1, -2]}, "charge_transition_levels": [{"transition": "(0/-1)", "caution": "Some of these results are doubtful; see the notes after them.", "from_the_vacuum_eV": {"HSE06": -4.93, "screened hybrid": -4.92, "r²SCAN+rVV10": -4.86, "rev-vdW-DF2": -4.86, "r²SCAN+rVV10 with spin–orbit coupling": -4.68, "r²SCAN+rVV10 in the large cell": -4.92}, "above_the_valence_band_eV": {"HSE06": 0.55, "screened hybrid": 0.84, "r²SCAN+rVV10": 0.48, "rev-vdW-DF2": 0.46, "r²SCAN+rVV10 with spin–orbit coupling": 0.41, "r²SCAN+rVV10 in the large cell": 0.43}, "below_the_conduction_band_eV": {"HSE06": 1.53, "screened hybrid": 1.73, "r²SCAN+rVV10": 1.22, "rev-vdW-DF2": 1.14, "r²SCAN+rVV10 with spin–orbit coupling": 1.0, "r²SCAN+rVV10 in the large cell": 1.27}, "notes_on_the_results": {"caution": ["The defect overlaps its images, so this value depends on the cell's size. In r²SCAN+rVV10 it moves by -0.12 eV from Γ to the zone's boundary. In r²SCAN+rVV10 with spin–orbit coupling a carrier spreads over the cell, unlike in HSE06."]}}, {"transition": "(-1/-2)", "from_the_vacuum_eV": {"HSE06": -3.85, "screened hybrid": -3.86, "r²SCAN+rVV10": -3.85, "rev-vdW-DF2": -3.9, "r²SCAN+rVV10 with spin–orbit coupling": -3.82, "r²SCAN+rVV10 in the large cell": -3.86}, "above_the_valence_band_eV": {"HSE06": 1.62, "screened hybrid": 1.91, "r²SCAN+rVV10": 1.5, "rev-vdW-DF2": 1.42, "r²SCAN+rVV10 with spin–orbit coupling": 1.26, "r²SCAN+rVV10 in the large cell": 1.48}, "below_the_conduction_band_eV": {"HSE06": 0.46, "screened hybrid": 0.67, "r²SCAN+rVV10": 0.2, "rev-vdW-DF2": 0.18, "r²SCAN+rVV10 with spin–orbit coupling": 0.15, "r²SCAN+rVV10 in the large cell": 0.22}}], "agreement_of_the_methods": "HSE06, r²SCAN+rVV10 and rev-vdW-DF2 agree on the sign of the formation energy from the elements, and span 0.15 eV, or 20% of the largest. HSE06, screened hybrid, r²SCAN+rVV10 and rev-vdW-DF2 agree on its charge at mid-gap. From the vacuum, the 4 functionals' (0/-1) levels span 0.07 eV, or 3% of HSE06's gap. From the vacuum, the 4 functionals' (-1/-2) levels span 0.05 eV, or 2% of HSE06's gap.", "states": [{"charge": 0, "method": "HSE06", "net_spin_μB": 2, "structure": "One Nb lies on a site of W, with 1 P at 2.43 Å, 5 Se at 2.57 (×4) and 2.59 Å and 6 W at 3.27, 3.29 (×2), 3.33 and 3.35 (×2) Å. One P lies 0.19 Å inwards and 0.06 Å sideways from a site of Se, with 2 W at 2.38 Å and 1 Nb at 2.43 Å. The two sites are 2.52 Å apart. The Nb and the P are 2.43 Å apart.", "largest_moments_μB": ["P 0.35", "Nb 0.27", "W 0.15", "W 0.14", "W 0.12", "W 0.10", "W 0.09"], "Bader_charges_e": ["Nb +1.48", "P -0.64"], "one_electron_levels_in_the_gap_eV": {"HSE06": ["0.34: down, empty, 62% on W, 28% on Se, 8% on Nb", "0.73: down, empty, 34% on W, 28% on P, 25% on Se, 13% on Nb"], "r²SCAN+rVV10 with spin–orbit coupling": ["0.23: empty"]}, "nearest_atoms": ["Nb -0.01 -0.97 -0.02", "P 0.01 0.97 1.45", "W 1.63 1.89 -0.03", "W -1.64 1.86 -0.03", "Se 1.68 -1.95 1.65", "Se -1.68 -1.96 1.66", "Se -1.69 -1.96 -1.69", "Se 1.69 -1.96 -1.68", "Se 0.00 0.96 -1.74", "Se -1.63 3.76 1.64", "Se 1.64 3.78 1.65", "Se 3.27 0.91 1.64", "Se -3.27 0.91 1.65", "W -3.30 -0.98 -0.01", "W -1.68 -3.85 -0.01", "W 3.34 -1.00 0.00", "W 1.69 -3.86 0.00"], "next_states_found": [{"higher_by_eV": {"HSE06": 0.03}, "net_spin_μB": 0, "structure": "One Nb lies 0.10 Å sideways from a site of W, with 1 P at 2.47 Å, 5 Se at 2.53 (×2), 2.59 (×2) and 2.61 Å and 6 W at 3.20, 3.23, 3.25, 3.33, 3.41 and 3.44 Å. One P lies 0.19 Å inwards and 0.05 Å sideways from a site of Se, with 2 W at 2.37 and 2.39 Å and 1 Nb at 2.47 Å. The two sites are 2.52 Å apart. The Nb and the P are 2.47 Å apart."}]}, {"charge": -1, "method": "HSE06", "net_spin_μB": 1, "structure": "One Nb lies on a site of W, with 1 P at 2.45 Å, 5 Se at 2.56 (×4) and 2.59 Å and 6 W at 3.31 Å. One P lies 0.19 Å inwards and 0.05 Å sideways from a site of Se, with 2 W at 2.38 Å and 1 Nb at 2.45 Å. The two sites are 2.52 Å apart. The Nb and the P are 2.45 Å apart.", "largest_moments_μB": ["P 0.33", "Nb 0.20", "W 0.08", "W 0.08"], "Bader_charges_e": ["Nb +1.48", "P -0.65"], "one_electron_levels_in_the_gap_eV": {"HSE06": ["0.81: down, empty, 32% on W, 28% on P, 25% on Se, 14% on Nb"], "r²SCAN+rVV10 with spin–orbit coupling": ["0.27: empty"]}, "charge_correction_eV": 0.75, "nearest_atoms": ["Nb 0.00 -0.98 -0.02", "P 0.00 0.98 1.45", "W -1.62 1.91 -0.03", "W 1.62 1.90 -0.03", "Se 1.68 -1.94 1.66", "Se -1.68 -1.94 1.66", "Se 1.69 -1.95 -1.69", "Se -1.69 -1.95 -1.69", "Se 0.00 0.97 -1.74", "Se -1.63 3.79 1.64", "Se 1.63 3.79 1.64", "Se 3.26 0.92 1.64", "Se -3.26 0.92 1.64", "W 1.66 -3.83 -0.01", "W -1.66 -3.83 -0.01", "W 3.31 -0.98 -0.01", "W -3.31 -0.98 -0.01"]}, {"charge": -2, "method": "HSE06", "net_spin_μB": 0, "structure": "One Nb lies on a site of W, with 1 P at 2.48 Å, 5 Se at 2.56 Å and 6 W at 3.24 (×2), 3.30 (×2) and 3.33 (×2) Å. One P lies 0.09 Å inwards from a site of Se, with 2 W at 2.44 Å and 1 Nb at 2.48 Å. The two sites are 2.52 Å apart. The Nb and the P are 2.48 Å apart.", "Bader_charges_e": ["Nb +1.46", "P -0.72"], "one_electron_levels_in_the_gap_eV": {"HSE06": ["0.23 (×2): filled, 60% on W, 28% on Se, 6% on P, 6% on Nb", "0.36: filled, 40% on W, 25% on Se, 19% on P, 16% on Nb"], "r²SCAN+rVV10 with spin–orbit coupling": ["0.14 (×2): filled", "0.24 (×2): filled"]}, "charge_correction_eV": 3.06, "nearest_atoms": ["Nb 0.00 -0.95 -0.05", "P 0.00 0.95 1.54", "W -1.61 1.86 -0.05", "W 1.61 1.86 -0.05", "Se 1.65 -1.93 1.65", "Se -1.65 -1.93 1.65", "Se 0.00 0.95 -1.77", "Se 1.68 -1.96 -1.71", "Se -1.68 -1.96 -1.71", "Se -1.63 3.74 1.63", "Se 1.63 3.74 1.63", "Se 3.24 0.91 1.62", "Se -3.24 0.91 1.62", "W 1.65 -3.84 -0.02", "W -1.65 -3.84 -0.02", "W 3.30 -1.00 -0.03", "W -3.30 -1.00 -0.03"]}], "run_times": ["r²SCAN+rVV10 single point in our DFT code (48 atoms): 18 s on 4 vCPUs (AMD EPYC).", "r²SCAN+rVV10 rough relaxations of the search, up to eight in turn, in our DFT code, 16 runs (48 atoms): 73 to 1,500 s each on 4 vCPUs (AMD EPYC 9755).", "relaxations with a learned potential, and not DFT (48 atoms): 5 s on one shared H100.", "relaxations with the learned potential PET-MAD, and not DFT (48 atoms): 79 s on 16 vCPUs (Intel Xeon).", "r²SCAN+rVV10 single point in our DFT code, 5 runs (108 atoms): 36 to 178 s each on 16 vCPUs (AMD EPYC, AMD EPYC 9755, Intel Xeon 6975P-C).", "r²SCAN+rVV10 relaxation in our DFT code, 8 runs (108 atoms): 92 to 607 s each on 16 vCPUs (AMD EPYC 9755, Intel Xeon 6975P-C).", "HSE06 single point in our DFT code (108 atoms): 14 s on one H200.", "HSE06 relaxation in our DFT code, 7 runs (108 atoms): 18 to 56 s each on one H100.", "HSE06 search for a lower electronic state in our DFT code, 4 runs (108 atoms): 41 to 91 s each on one H100.", "r²SCAN+rVV10 search for a lower electronic state in our DFT code, 4 runs (108 atoms): 341 to 1,198 s each on 16 vCPUs (AMD EPYC 9755, Intel Xeon Platinum 8488C).", "screened hybrid single point in our DFT code (108 atoms): 24 s on one H100.", "screened hybrid single point with a search for a lower electronic state in our DFT code, 3 runs (108 atoms): 46 to 131 s each on one H100.", "rev-vdW-DF2 single point in our DFT code (108 atoms): 27 s on 16 vCPUs (AMD EPYC).", "rev-vdW-DF2 relaxation with a search for a lower electronic state in our DFT code, 3 runs (108 atoms): 103 to 263 s each on 16 vCPUs (AMD EPYC 9755, Intel Xeon 6975P-C).", "r²SCAN+rVV10 spin–orbit single point in our DFT code (108 atoms): 14 s on one H100.", "r²SCAN+rVV10 spin–orbit single point with a search for a lower electronic state in our DFT code, 3 runs (108 atoms): 21 to 45 s each on one H100.", "r²SCAN+rVV10 single point in our DFT code (243 atoms): 13 s on one H200.", "r²SCAN+rVV10 relaxation in our DFT code, 3 runs (243 atoms): 19 to 37 s each on one H100."]}